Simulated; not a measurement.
{"formula": "BaSe3", "space_group": "Pc", "property": "band gap", "method": {"name": "HSE06, without phonons or spin–orbit coupling, but for the values that name the coupling", "program": "dft", "known_error": "In our tests on 150 semiconductors to which it gave 1 to 4 eV, HSE06 missed the measured gap by 0.3 eV on average, and was up to about 1 eV too narrow in ionic ones."}, "notes": ["HSE06's band edges were sought on its k-mesh, at points where the ground state's bands lie at or near their edges, and where its own levels pointed to a narrower gap. So a place that symmetry doesn't fix is usually taken from those bands, and is only rough.", "Coordinates of k are in the reciprocal axes of the conventional cell."], "caution": "The crystal's structure or ground state is in some doubt; see the notes after the results.", "structure": {"cell": {"a": 5.429, "b": 7.577, "c": 7.882, "beta": 128.78}, "sites": [["Ba", "2a", 0, 0.2363, 0], ["Se", "2a", 0.0096, 0.2179, 0.5301], ["Se", "2a", 0.3996, 0.1053, 0.5078], ["Se", "2a", 0.6975, 0.4028, 0.2192]], "relaxed_in": "r²SCAN+rVV10", "starting_structure": "a calculated one from the Alexandria database"}, "values": {"band_gap_eV": 1.51, "gap_type": "indirect", "valence_top_at": "zone-boundary point k = (0.5, 0, 0)", "conduction_bottom_at": "zone-boundary point k = (0.5, 0.5, 0)", "least_direct_gap_eV": 1.55, "least_direct_gap_at": "near k = (0.5, 0.13, 0)", "band_gap_with_spin_orbit_eV": 1.5}, "measured": ["Measured on BaSe3 (P-421m): band gap 1.6 eV (powder, optical absorption edge).", "Measured on BaSe3 (P-421m): smallest direct gap 1.7 eV (powder, optical absorption edge)."], "ground_state": {"method": "r²SCAN+rVV10", "program": "dft", "energy_above_hull_meV_per_atom": 60, "band_gap_eV": 0.92, "magnetic_order": "none"}, "notes_on_the_results": {"notes": ["The gap with spin–orbit coupling is HSE06's, less the 0.01 eV that the coupling takes from the gap in r²SCAN on this structure.", "The remaining notes are on the crystal's structure and ground state.", "The crystal lies 60 meV per atom above another structure of this formula, a measured one (COD 7221478) in space group P-42_1m."]}, "run_times": {"this_property": ["HSE06 single point with band energies (8 atoms, 60 k-points, bands at 6 k-points): 31 s on 16 vCPUs (AMD EPYC).", "r²SCAN single point, 2 runs (8 atoms): 6 s (36 k-points) and 18 s (160 k-points) on 4 vCPUs (AMD EPYC).", "r²SCAN single point with band energies, 3 runs (8 atoms, 36 k-points): from 11 s (bands at 24 k-points) to 25 s (bands at 97 k-points) on 4 vCPUs (AMD EPYC), summing to 51 s.", "r²SCAN+SOC single point with band energies (8 atoms, 36 k-points, with a search for the band edges over many further k-points): 35 s on 16 vCPUs (AMD EPYC).", "Together these used 23 vCPU-minutes.", "Of these, the runs added for a study of the band edges with spin–orbit coupling (methods run: r²SCAN, r²SCAN+SOC) used 14 vCPU-minutes.", "A calculation may also rest on runs that weren't added for it."]}}